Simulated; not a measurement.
{"material": "amorphous SiO₂/largely crystalline HfO₂ with an oxide layer of Y, at 10.9×10¹⁴ cations/cm²", "family": "thinner and thicker dipole layers between amorphous silica and largely crystalline hafnia", "design": {"dopant": "Y", "codopant": null, "share": 50, "cations": 12}, "added_cations_1e14_per_cm2": {"Y": 10.88}, "method": "Learned potentials made this structure. NEP89 quenched the two films, and PET-MAD relaxed them, and then, with every mass set to 25 u, melted the middle of the stack at 5000 K, held it at 3200 K for 4.5 ps, cooled it to 1400 K in 9 ps and then to 100 K, and relaxed it. r²SCAN at 500 eV (PAW, Γ point, dipole correction) then relaxed it for up to 12 steps, towards 0.12 eV/Å. Atoms tagged 0 stayed where the potentials put them, and those tagged 2 moved as one body. The undoped stacks' and crystalline oxides' values were calculated beforehand in the DFT code, with the same PAW files. A threshold shift is the vacuum step of a blank, which is the same stack with a layer of HfO₂, less this stack's. The blank's layer has as many cations as this one. What HSE06 adds to the blank is taken from a blank with eight. No cell was tested for whether bonds still join the silica to the hafnia.", "check_against_measurements": "At this dose the method failed its check. With La, Al and Y, mean shifts from the blank were 0.37 V off, where predicting no shift gives 0.29, though the three came out in the measured order. From the stack with no layer, which wasn't the check's zero, they were 0.20 V off. The measured values were interpolated or scaled from other doses, and the other elements and quantities are unchecked at this one. Measured with Y alone, in other stacks: −0.14 V for 0.1 nm of its oxide, and −0.22 V for 0.7 nm (Zheng et al., IEEE Transactions on Electron Devices, 2022).", "limits": "There is no silicon channel, gate metal or fixed charge, and the layer was put at the interface by hand. The potentials have no explicit long-range electrostatics. PET-MAD's energies favour large dipoles more than r²SCAN's do, so it probably exaggerates differences between layers. The slab's free faces can set its gap. The melt's height is fixed by an assumed volume for each oxide, which the added thickness mostly repeats.", "note": "This is one small glass. Its step scatters from glass to glass by 0.6 to 1.2 V, depending on the layer, so only the mean of many is a prediction. A state's shares are as the DFT code divides it among the atoms, and another division would give other shares.", "zero_of_the_shifts": "The blank only adds HfO₂ to HfO₂, which should shift nothing, yet its vacuum step lies 0.41 ± 0.05 V from that of the stack with no layer, for an unknown cause. So the zero of these shifts is unsure by about that much, and those from the blank were mostly more negative than the measured ones.", "threshold_shift_of_all_cells_V": {"mean": -0.667, "standard_error": 0.079, "cells": 128, "mean_from_the_stack_with_no_layer": -0.257}, "r2SCAN": {"vacuum_step_hafnia_less_silica_eV": -1.898, "slab_gap_eV": 4.048, "highest_filled_state_shares": {"Si": 0.01, "O": 0.93, "Hf": 0.01, "Y": 0.05}, "lowest_empty_state_shares": {"Si": 0.0, "O": 0.4, "Hf": 0.6, "Y": 0.0}, "threshold_shift_V": -0.33, "largest_force_left_eV_per_angstrom": 1.696, "dopants": {"Y": {"effective_coordination_number": 5.54, "oxygen_bond_angstrom": 2.275, "share_of_its_oxygens_on_Si": 0.47, "share_of_its_oxygens_on_Hf": 0.53}}, "Si_O_Si_bridges": 39, "oxygens_on_one_Si": 18, "O_O_bonds": 0}, "structure_from_the_learned_potentials": {"cell_angstrom": [10.5, 10.5, 30.0], "elements": "Si O O O O O O Si O Si O O Si O Si Si O O O O O O O Si O Si Si Si O Si O O Si O Si O O O Si Si O O O O O O Si Si O O O O O O Si Si O O O O O Si Si O O O O Si O Si O Si O Hf Hf O Hf Hf Hf O O Hf Hf O O Hf Hf O Hf O O O O O O O Hf O Hf Hf O O O Hf O O O O O O Hf O O Hf O O O Hf O O O Hf O O O Hf O Hf O O O O O O O Hf Hf O Hf Hf O O O O O O O Y O Y O O O Y O O Y Y Y O Y Y Y Y O O O O O Y O Y O O", "tags": "000101010101000101100110101010011100000101101001111000110010110010111110122221212221221211212122211112212211221111111222222112211121212112212111111111111111111111111111111111", "positions_angstrom": [[4.192, 7.309, 6.158], [10.113, 2.678, 6.834], [5.676, 0.878, 5.036], [4.123, 4.74, 12.056], [7.445, 2.252, 6.541], [6.153, 8.833, 13.003], [2.158, 2.069, 6.312], [5.595, 7.87, 11.847], [2.629, 6.923, 5.93], [9.235, 1.721, 14.082], [1.363, 6.406, 8.258], [2.188, 5.256, 10.459], [7.486, 5.762, 8.492], [6.693, 7.176, 8.379], [5.198, 10.013, 5.855], [8.445, 0.331, 9.743], [8.448, 8.192, 6.291], [8.5, 5.548, 12.676], [1.245, 0.392, 12.732], [10.499, 6.681, 5.89], [5.989, 3.708, 5.168], [3.728, 3.226, 10.014], [2.375, 7.813, 10.232], [3.377, 1.341, 7.108], [0.547, 4.497, 16.569], [1.363, 6.176, 6.63], [0.3, 1.1, 11.586], [5.959, 2.256, 5.918], [10.1, 0.742, 15.047], [1.162, 3.162, 6.994], [6.44, 9.789, 6.876], [6.814, 3.812, 12.172], [1.374, 6.548, 9.863], [9.895, 0.194, 10.593], [8.837, 1.728, 7.138], [5.156, 6.067, 5.798], [8.263, 9.516, 8.694], [6.666, 4.734, 7.538], [5.213, 7.354, 8.996], [7.373, 5.209, 11.552], [4.788, 8.552, 5.251], [3.122, 10.072, 14.271], [4.67, 5.866, 9.606], [4.737, 2.256, 7.018], [7.271, 0.66, 10.79], [1.644, 3.34, 8.549], [6.424, 5.077, 5.944], [2.894, 0.307, 12.847], [3.706, 1.69, 12.726], [9.156, 5.621, 15.45], [7.699, 5.165, 9.975], [8.926, 6.031, 7.808], [8.643, 1.626, 8.746], [3.774, 10.405, 6.524], [4.802, 3.418, 15.867], [10.326, 4.489, 15.113], [4.245, 7.67, 7.755], [7.83, 5.786, 5.443], [5.372, 8.342, 10.281], [1.404, 4.589, 6.307], [3.287, 9.848, 11.598], [2.744, 8.306, 11.719], [8.938, 6.659, 6.298], [8.978, 0.225, 6.526], [7.912, 4.859, 18.066], [2.813, 1.052, 8.605], [0.018, 6.67, 10.676], [2.424, 2.354, 9.542], [1.414, 1.977, 10.764], [3.756, 4.826, 10.493], [6.354, 6.45, 11.817], [8.029, 9.513, 7.084], [6.311, 6.743, 15.304], [9.73, 1.504, 24.538], [4.483, 9.338, 23.437], [0.984, 7.899, 24.961], [6.232, 1.502, 24.538], [6.296, 6.102, 17.489], [9.73, 6.754, 24.537], [2.471, 1.718, 19.177], [2.732, 8.221, 23.144], [7.98, 9.34, 23.44], [2.732, 6.75, 24.534], [4.348, 6.873, 20.809], [0.978, 5.458, 24.903], [0.982, 4.087, 23.435], [0.905, 8.535, 19.008], [7.976, 5.46, 24.91], [1.079, 3.085, 19.733], [1.002, 1.676, 21.224], [7.983, 2.653, 24.964], [5.283, 3.121, 14.338], [6.232, 2.973, 23.149], [6.108, 9.841, 19.067], [7.983, 7.902, 24.965], [4.481, 7.899, 24.963], [7.98, 4.09, 23.438], [1.071, 4.377, 21.343], [8.021, 8.719, 18.979], [6.294, 0.602, 20.816], [8.183, 9.83, 17.224], [2.732, 2.97, 23.143], [4.48, 2.65, 24.963], [4.645, 8.38, 19.526], [7.977, 0.211, 24.913], [9.72, 0.251, 22.953], [6.595, 7.238, 19.562], [5.572, 4.814, 19.012], [0.984, 2.649, 24.962], [2.727, 0.246, 22.952], [2.757, 5.625, 20.856], [7.946, 9.587, 21.11], [4.574, 9.541, 21.273], [8.156, 3.054, 19.084], [4.476, 4.311, 21.309], [9.973, 1.947, 19.176], [4.472, 7.098, 17.825], [0.982, 9.337, 23.436], [9.73, 8.225, 23.149], [6.227, 0.25, 22.953], [0.978, 0.208, 24.905], [4.482, 4.088, 23.436], [2.728, 5.496, 22.951], [7.872, 4.635, 21.047], [10.098, 4.493, 19.133], [6.232, 6.751, 24.537], [6.226, 5.499, 22.951], [6.064, 5.57, 20.772], [6.359, 1.997, 19.204], [2.834, 9.305, 19.306], [4.482, 0.208, 24.908], [0.873, 6.929, 17.724], [6.233, 8.224, 23.149], [7.986, 7.318, 17.291], [9.719, 5.5, 22.952], [9.622, 5.858, 17.565], [9.782, 0.553, 20.896], [9.731, 2.975, 23.149], [2.732, 1.501, 24.535], [2.709, 0.376, 20.791], [4.481, 5.457, 24.907], [0.959, 9.616, 21.213], [8.089, 1.713, 20.921], [1.394, 6.964, 20.407], [5.961, 4.45, 16.344], [9.473, 7.333, 19.328], [7.668, 1.368, 13.992], [6.395, 0.749, 17.144], [2.658, 7.492, 15.448], [1.127, 9.125, 14.949], [2.596, 4.49, 19.149], [0.867, 4.801, 13.906], [9.828, 1.966, 12.561], [4.549, 8.354, 14.716], [3.378, 4.202, 15.66], [4.054, 7.544, 12.4], [7.183, 4.714, 14.413], [9.89, 5.862, 20.833], [4.365, 2.95, 19.228], [9.29, 3.258, 14.742], [3.076, 3.711, 13.466], [9.906, 0.672, 17.275], [10.37, 6.687, 12.823], [2.599, 5.946, 16.889], [4.451, 1.503, 20.91], [9.787, 9.863, 19.233], [8.154, 2.107, 17.336], [5.882, 9.626, 15.805], [0.883, 9.544, 17.174], [7.761, 8.482, 15.323], [1.57, 8.097, 12.788], [6.237, 1.695, 12.394], [4.695, 2.24, 16.955], [9.727, 8.204, 14.346]]}, "structure_after_r2SCAN": {"cell_angstrom": [10.5, 10.5, 30.0], "elements": "Si O O O O O O Si O Si O O Si O Si Si O O O O O O O Si O Si Si Si O Si O O Si O Si O O O Si Si O O O O O O Si Si O O O O O O Si Si O O O O O Si Si O O O O Si O Si O Si O Hf Hf O Hf Hf Hf O O Hf Hf O O Hf Hf O Hf O O O O O O O Hf O Hf Hf O O O Hf O O O O O O Hf O O Hf O O O Hf O O O Hf O O O Hf O Hf O O O O O O O Hf Hf O Hf Hf O O O O O O O Y O Y O O O Y O O Y Y Y O Y Y Y Y O O O O O Y O Y O O", "tags": "000101010101000101100110101010011100000101101001111000110010110010111110122221212221221211212122211112212211221111111222222112211121212112212111111111111111111111111111111111", "positions_angstrom": [[4.192, 7.309, 6.158], [10.113, 2.678, 6.834], [5.676, 0.878, 5.036], [4.131, 4.654, 12.035], [7.445, 2.252, 6.541], [6.277, 8.774, 12.93], [2.158, 2.069, 6.312], [5.629, 7.807, 11.837], [2.629, 6.923, 5.93], [9.302, 1.701, 13.917], [1.363, 6.406, 8.258], [2.206, 5.191, 10.494], [7.486, 5.762, 8.492], [6.693, 7.176, 8.379], [5.198, 10.013, 5.855], [8.505, 0.318, 9.726], [8.448, 8.192, 6.291], [8.494, 5.519, 12.559], [1.356, 0.433, 12.62], [10.499, 6.681, 5.89], [5.989, 3.708, 5.168], [3.795, 3.24, 9.927], [2.485, 7.719, 10.177], [3.377, 1.341, 7.108], [0.532, 4.469, 16.214], [1.363, 6.176, 6.63], [0.379, 1.113, 11.49], [5.959, 2.256, 5.918], [10.405, 0.953, 14.815], [1.162, 3.162, 6.994], [6.44, 9.789, 6.876], [6.837, 3.735, 12.106], [1.41, 6.506, 9.854], [10.04, 0.207, 10.457], [8.837, 1.728, 7.138], [5.156, 6.067, 5.798], [8.263, 9.516, 8.694], [6.666, 4.734, 7.538], [5.213, 7.354, 8.996], [7.36, 5.135, 11.493], [4.788, 8.552, 5.251], [3.2, 10.003, 14.127], [4.69, 5.854, 9.572], [4.737, 2.256, 7.018], [7.393, 0.606, 10.833], [1.644, 3.34, 8.549], [6.424, 5.077, 5.944], [3.013, 0.282, 12.736], [3.837, 1.662, 12.643], [9.241, 5.749, 15.06], [7.692, 5.108, 9.933], [8.926, 6.031, 7.808], [8.643, 1.626, 8.746], [3.774, 10.405, 6.524], [4.643, 3.359, 15.469], [10.244, 4.478, 14.8], [4.245, 7.67, 7.755], [7.83, 5.786, 5.443], [5.399, 8.312, 10.287], [1.404, 4.589, 6.307], [3.338, 9.827, 11.466], [2.802, 8.286, 11.647], [8.938, 6.659, 6.298], [8.978, 0.225, 6.526], [7.869, 4.924, 17.362], [2.813, 1.052, 8.605], [0.02, 6.678, 10.587], [2.481, 2.381, 9.505], [1.525, 2.119, 10.821], [3.815, 4.823, 10.467], [6.307, 6.341, 11.806], [8.029, 9.513, 7.084], [6.398, 6.832, 15.013], [9.742, 1.666, 24.093], [4.494, 9.499, 22.992], [0.995, 8.06, 24.517], [6.243, 1.664, 24.094], [6.258, 6.286, 17.099], [9.742, 6.915, 24.092], [2.45, 1.876, 18.757], [2.744, 8.383, 22.7], [7.992, 9.502, 22.995], [2.743, 6.912, 24.089], [4.325, 7.037, 20.284], [0.99, 5.62, 24.459], [0.993, 4.249, 22.991], [0.911, 8.614, 18.62], [7.988, 5.622, 24.466], [1.06, 3.228, 19.304], [1.002, 1.832, 20.801], [7.994, 2.814, 24.519], [5.846, 2.796, 14.437], [6.243, 3.135, 22.704], [6.148, 10.005, 18.626], [7.994, 8.063, 24.52], [4.492, 8.06, 24.518], [7.992, 4.252, 22.994], [1.08, 4.524, 20.895], [8.019, 8.888, 18.46], [6.315, 0.755, 20.369], [8.204, 10.042, 16.772], [2.743, 3.132, 22.698], [4.491, 2.811, 24.518], [4.652, 8.581, 19.047], [7.988, 0.373, 24.468], [9.731, 0.413, 22.508], [6.591, 7.401, 19.089], [5.663, 4.942, 18.635], [0.995, 2.811, 24.517], [2.738, 0.408, 22.507], [2.765, 5.774, 20.418], [7.955, 9.768, 20.722], [4.596, 9.686, 20.823], [8.149, 3.234, 18.623], [4.478, 4.493, 20.877], [9.959, 2.103, 18.791], [4.472, 7.346, 17.3], [0.994, 9.499, 22.991], [9.742, 8.387, 22.704], [6.238, 0.412, 22.508], [0.99, 0.37, 24.461], [4.493, 4.25, 22.991], [2.74, 5.658, 22.506], [7.875, 4.834, 20.589], [10.008, 4.64, 18.714], [6.243, 6.912, 24.093], [6.237, 5.661, 22.506], [6.064, 5.77, 20.349], [6.38, 2.149, 18.748], [2.83, 9.461, 18.883], [4.493, 0.369, 24.463], [0.95, 6.93, 17.371], [6.244, 8.385, 22.704], [8.014, 7.506, 16.867], [9.731, 5.662, 22.507], [9.611, 6.044, 17.154], [9.759, 0.704, 20.472], [9.743, 3.136, 22.704], [2.743, 1.663, 24.091], [2.704, 0.532, 20.346], [4.493, 5.618, 24.462], [0.968, 9.767, 20.783], [8.084, 1.885, 20.506], [1.382, 7.104, 20.045], [5.274, 4.814, 15.992], [9.474, 7.47, 18.877], [7.876, 0.953, 13.926], [6.409, 1.0, 16.612], [2.528, 7.384, 15.139], [1.13, 9.2, 14.684], [2.607, 4.651, 18.69], [0.707, 4.761, 13.527], [9.866, 1.987, 12.397], [4.496, 8.245, 14.749], [3.165, 3.833, 14.893], [4.087, 7.555, 12.4], [7.121, 4.781, 14.302], [9.894, 6.017, 20.402], [4.386, 3.101, 18.824], [9.153, 3.277, 14.485], [2.508, 3.58, 12.814], [9.965, 0.806, 16.953], [10.278, 6.775, 12.716], [2.554, 5.757, 16.428], [4.458, 1.645, 20.473], [9.781, 9.982, 18.833], [8.22, 2.27, 16.914], [5.795, 9.712, 15.609], [0.886, 9.597, 16.84], [7.687, 8.793, 14.82], [1.554, 8.128, 12.621], [6.297, 1.628, 12.426], [4.549, 2.324, 16.701], [9.695, 8.411, 14.061]]}, "run_times": ["melt and quench of 2 cells with the learned potential PET-MAD, 64 runs (174 atoms): 2,222 to 5,512 s each on 4 vCPUs (AMD EPYC, Intel Xeon).", "r²SCAN relaxation, 128 runs (174 atoms): 111 to 937 s each on 16 vCPUs (AMD EPYC, Intel Xeon).", "HSE06 single point, 4 runs (174 atoms): 446 to 554 s each on 16 vCPUs (AMD EPYC)."]}